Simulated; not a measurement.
{"series": "Loss of Cl from IrClₙ as a radical, in the gas", "what_changes": "the number of ligands, n", "about": "These values are gathered from the members' own records, and the series may have further members that aren't given here. A pair of members is compared in the methods that have both. The methods disagree on it if two put it in opposite orders, each by more than any stated margin, and it's otherwise too close to tell if one is within that margin. Signs are counted likewise. A percentage is null where the mean size is within the margin. Agreement between methods doesn't show that they're right.", "quantities": [{"quantity": "the reaction's enthalpy at 298 K, in kJ/mol", "methods_and_checks": ["Single points, in Gaussian bases, on PBE0-D3(BJ) structures, with shared vibrational and spin–orbit terms. CCSD(T) is in a triple-zeta basis, with MP2's correction to quadruple zeta. A member may never have been made. The check that follows covers only the members that are marked as within it. On 30 measured transition metals' bond enthalpies (nearly all to F, Cl or methyl, and none of them to Zr or Hf), ωB97M-V is off by a mean of 18 kJ/mol (4.8%), and passes the marks that were set beforehand."], "members": [{"member": "IrCl4", "note": "In ωB97M-V the doublet of IrCl4 is only 17 kJ/mol higher, which is too little to be sure of its spin. CCSD(T) is unsure for IrCl4, whose T1 diagnostic is 0.040. The DFT code warned of IrCl3 in CCSD(T) (reference not lowest), so that method's value is less sure.", "ωB97M-V": 212.7, "PBE0-D3(BJ)": 237.3, "r²SCAN-D4": 264.2, "ωB97M(2)": 220.3, "CCSD(T)": 212.9}, {"member": "IrCl3", "note": "IrCl2 has a degenerate ground state, whose spin–orbit lowering (about 44 kJ/mol to first order) is treated only roughly, and may be missed in part or wholly. Every method shares that error. The DFT code warned of IrCl3 in CCSD(T) (reference not lowest), so that method's value is less sure.", "ωB97M-V": 228.4, "PBE0-D3(BJ)": 249.5, "r²SCAN-D4": 264.8, "ωB97M(2)": 246.0, "CCSD(T)": 230.5}, {"member": "IrCl2", "note": "IrCl2 has a degenerate ground state, whose spin–orbit lowering (about 44 kJ/mol to first order) is treated only roughly, and may be missed in part or wholly. Every method shares that error. IrCl has a degenerate ground state, whose spin–orbit lowering (about 63 kJ/mol to first order) is treated only roughly, and may be missed in part or wholly. Every method shares that error.", "ωB97M-V": 392.9, "PBE0-D3(BJ)": 401.8, "r²SCAN-D4": 415.8, "ωB97M(2)": 396.0, "CCSD(T)": 389.5}, {"member": "IrCl", "note": "IrCl has a degenerate ground state, whose spin–orbit lowering (about 63 kJ/mol to first order) is treated only roughly, and may be missed in part or wholly. Every method shares that error. Ir has a degenerate ground state, whose spin–orbit lowering (about 64 kJ/mol to first order) is treated only roughly, and may be missed in part or wholly. Every method shares that error.", "ωB97M-V": 339.4, "PBE0-D3(BJ)": 339.8, "r²SCAN-D4": 355.8, "ωB97M(2)": 337.6, "CCSD(T)": 314.7}], "agreement": {"margin": 4.0, "all methods": {"on_each_member's_sign": {"agree": 4, "disagree": 0}, "on_each_pair's_order": {"agree": 5, "disagree": 0, "too_close_to_tell": 1}}, "PBE0-D3(BJ) against ωB97M-V": {"on_each_member's_sign": {"agree": 4, "disagree": 0}, "on_each_pair's_order": {"agree": 6, "disagree": 0}, "mean_difference": 13.8, "mean_absolute_difference_as_percent_of_the_mean_size": 4.7, "mean_absolute_difference_in_changes_between_members_as_percent_of_their_mean_size": 13.0}, "r²SCAN-D4 against ωB97M-V": {"on_each_member's_sign": {"agree": 4, "disagree": 0}, "on_each_pair's_order": {"agree": 5, "disagree": 0, "too_close_to_tell": 1}, "mean_difference": 31.8, "mean_absolute_difference_as_percent_of_the_mean_size": 10.8, "mean_absolute_difference_in_changes_between_members_as_percent_of_their_mean_size": 18.2}, "ωB97M(2) against ωB97M-V": {"on_each_member's_sign": {"agree": 4, "disagree": 0}, "on_each_pair's_order": {"agree": 6, "disagree": 0}, "mean_difference": 6.63, "mean_absolute_difference_as_percent_of_the_mean_size": 2.6, "mean_absolute_difference_in_changes_between_members_as_percent_of_their_mean_size": 9.6}, "CCSD(T) against ωB97M-V": {"on_each_member's_sign": {"agree": 4, "disagree": 0}, "on_each_pair's_order": {"agree": 6, "disagree": 0}, "mean_difference": -6.45, "mean_absolute_difference_as_percent_of_the_mean_size": 2.6, "mean_absolute_difference_in_changes_between_members_as_percent_of_their_mean_size": 12.9}}}, {"quantity": "the length of the bond that breaks, in Å", "methods_and_checks": ["Relaxed in PBE0-D3(BJ), in the DFT code. On 33 measured gas-phase bond lengths, PBE0-D3(BJ) is off by a mean of 0.009 Å (0.5%), and passes the marks that were set beforehand."], "members": [{"member": "IrCl4", "PBE0-D3(BJ)": 2.214}, {"member": "IrCl3", "PBE0-D3(BJ)": 2.174}, {"member": "IrCl2", "PBE0-D3(BJ)": 2.175}, {"member": "IrCl", "PBE0-D3(BJ)": 2.146}]}]}